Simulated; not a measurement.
{"formula": "SrFe2Ga3", "space_group": "Cmcm", "property": "magnetic ground state among collinear orders", "method": {"name": "r²SCAN", "program": "dft", "known_error": "On metals of V to Ni other than oxides and halides in our tests, it told rightly whether a magnet has a net moment or is an antiferromagnet in 82 of 96, made strong magnets' net moments 14% too large on average, and gave moments to 13 of 22 that have no magnetic order."}, "notes": ["The moments are spins alone, and a site's is that within a sphere whose radius is about 0.4 of its atom's shortest bond.", "r²SCAN puts the magnetic metals Cr, Fe and Co too low in energy beside many of their compounds, so one that has been made can seem unstable, most of all where that element is among its competing phases.", "r²SCAN can give a metal moments that are too large, or that the real one lacks, and can choose the wrong order."], "caution": "Some of these results are doubtful; see the notes after them.", "values": {"magnetic_order": "antiferromagnetic", "kind_of_order_is_decided_in_this_method": true, "net_moment_μB_per_formula_unit": 0.0, "site_moments_μB": {"Fe": [2.65, -2.65]}, "list_of_orders": [{"order": "the ground state's order (spins opposed in none of the Fe–Fe pairs at 2.52 Å, all at 4.25 Å and all at 4.34 Å)", "energy_meV_per_magnetic_atom": -82}, {"order": "spins opposed in none of the Fe–Fe pairs at 2.52 Å, half at 4.25 Å and all at 4.34 Å", "energy_meV_per_magnetic_atom": -63}, {"order": "spins opposed in none of the Fe–Fe pairs at 2.52 Å, all at 4.25 Å and none at 4.34 Å", "energy_meV_per_magnetic_atom": -62}, {"order": "spins opposed in none of the Fe–Fe pairs at 2.52 Å, none at 4.25 Å and all at 4.34 Å", "energy_meV_per_magnetic_atom": -17.6}, {"order": "parallel spins", "energy_meV_per_magnetic_atom": 0}, {"order": "spins opposed in all of the Fe–Fe pairs at 2.52 Å, all at 4.25 Å and all at 4.34 Å", "energy_meV_per_magnetic_atom": 155}]}, "structure": {"cell": {"a": 10.343, "b": 8.252, "c": 5.108}, "sites": [["Sr", "4c", 0, 0.1701, 0.25], ["Fe", "8e", 0.2943, 0, 0], ["Ga", "4c", 0, 0.5627, 0.25], ["Ga", "8g", 0.2, 0.7696, 0.25]], "relaxed_in": "r²SCAN", "starting_structure": "a calculated one from the Alexandria database"}, "ground_state": {"method": "r²SCAN", "program": "dft", "energy_above_hull_meV_per_atom": 104}, "notes_on_the_results": {"notes": ["By their coarse meshes of k-points, the list's energies can be several meV off.", "Spins are parallel out to 2.55 Å, and opposed in all of the Fe–Fe pairs at 4.23 Å and in all at 4.25 Å. The spins form alternating (110) layers, 2.6 to 3.8 Å apart.", "This is the lowest state found from 18 collinear starts. The list's distances and energies, per Fe, are from rougher runs with fewer k-points, on the structure relaxed from parallel spins. With the two compared states relaxed and with the full k-points, this state lies 94 meV per Fe below parallel spins. The list leaves out further states, from −14.4 up."]}}